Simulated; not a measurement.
{"series": "Guests put into the same voids of amorphous TiSi, in which only the guest changes", "guest": "Ta", "host": "amorphous TiSi", "what": "One extra Ta atom, put in turn into each cell's roomiest void and the roomiest that lies 4.5 Å or more from that, and the lowest way that was found out of the place in which it comes to rest. That can be the site of a host atom, which it has pushed away. These are single hops, often uphill or with neighbours moving too, and not a path across the film.", "method": "Plane-wave PAW DFT in our DFT code, in neutral cells at the host's own lattice, with a Gaussian smearing of 0.1 eV and no vibrational terms. r²SCAN relaxed the atoms to about 0.025 eV/Å, and ran climbing-image elastic bands to 0.06, at the one k-point (¼, ¼, ¼) and without the program's default test that a top has only one unstable direction. Its energies are single points with a search for lower electronic states, on a shifted 2×2×2 mesh, with a smooth cutoff centred on 510 eV, and are extrapolated to no smearing. PBEsol and RPBE have the same structures, scaled to the host's volume in that functional, with no relaxation or search of their own, so a very low barrier can come out negative. They start from r²SCAN's state, or for a foreign guest from V to Ni afresh, with a moment on it.", "search": "The learned potential PET-MAD-S 1.6 let the guest fall, up to six times, to any lower state that it found within 2 Å or behind a barrier under 0.3 eV. It then pulled it in up to 16 directions until it rested in a well 2 Å or more away, and relaxed up to six of those paths. r²SCAN ran up to four of the lowest. From r²SCAN's start, another learned potential then made bands to up to 32 points around the guest, and r²SCAN ran up to three of the lowest. Where r²SCAN met a lower start, both searches proposed again from there, for up to six rounds in all. r²SCAN's lowest band from the last start that moves the guest 1.8 Å or more is given, with any that ends in a well preferred.", "definitions": "The solution energy is the cell's with the guest, less the host's and that of an atom of the guest's element. Where the host relaxed to a lower state once the guest was taken out, that state is the reference (host_settled_by_eV). The barrier is the path's top over its start, and the top over the element is the sum of those two. Any settling of the glass along the path counts in its top and end. Where the guest's resting place includes the chief moves of a still lower state, which the same cell reached once a guest was taken out in another run, that one is the reference (host_settled_in_another_run_by_eV). An element's reference is its crystal, relaxed in each functional: body-centred cubic Ta. A rate is (kT/h) exp(−barrier/kT), with that prefactor assumed, for a guest that is already at the start. It ignores the hop back, and so is no rate of diffusion. Neighbours lie within 0.45 Å of the sum of the two covalent radii. Charges and volumes are Bader's, and are null where the program warned of unstable basins at or beside the guest, and for Be, whose charges proved erratic. Moments are Hirshfeld's, and in a host that is otherwise no magnet a small one on the cell alone may be an artefact. atoms_near lists those within 3.6 Å of the guest, by their x, y and z from it in Å. band is at the one k-point, and gives each image's distance of the guest from its start in Å, and its energy in eV. Of the other bands, an unfinished one was usually stopped as too high, so its top is no saddle, and one to no well ends under 0.05 eV below its top. band's_warnings are the program's own codes. estimated_change_at_a_relaxed_volume_eV comes from the pressures and the bulk modulus, and isn't included in any value.", "lab_check": "This missed its check. It rests on three loose measurements of Cu's activation energy, with a mark of 25% on average. The last probably includes the energy of solution, and our mean top over the element is 58% under it. We found no value that we could use for amorphous Ta–N, Ta–Si–N, Ti–Si–N, W–N or a carbide. In 32 scored cases in metallic glasses the same barrier was on average 53% off, and too low in all. So these single hops' barriers and rates shouldn't be taken for those of long-range diffusion. No solution energy was checked.", "known_errors": "Sites differ, so in nitrides and carbides a case's mean solution energy has a standard error of about 0.24 eV (34% of its typical size), and its mean barrier one of 0.23 eV (18%). In other hosts those are 0.16 eV (26%) and 0.18 eV (16%). A missed path leaves a barrier too high, and a missed site leaves a solution energy too high and usually its barrier too low. A settling of the glass that no run exposed counts as binding, and leaves a solution energy too low. The later rounds of the search lowered the first round's top by over 0.1 eV in 161 of 791 voids. In 5% of hops the motion across the top is chiefly the host's, so the barrier of the guest's own step may differ. In 15 cases, a search twice as hard from another seed moved 90 solution energies by a mean of 0.24 eV (31% of their mean size): 22 down and 14 up by over 0.1 eV, and at worst by 2.0. It moved 88 barriers by a mean of 0.29 eV (22% of their mean size): 22 down and 24 up by over 0.1 eV, and at worst by 2.5. It moved those 15 cases' mean barriers by a mean of 0.16 eV (12% of their mean size). Going from the one k-point to the mesh moved 1309 barriers of voids and vacancies by a mean of 0.05 eV (5% of their mean size), and a 3×3×3 mesh then moved 16 voids' barriers by a mean of 0.02 eV (1% of their mean size). VASP's r²SCAN, on the same structures, differed from 23 barriers by a mean of 0.005 eV (0.5% of their mean size). The test of a top's order left 13 voids' barriers unchanged, 12 of them in metallic glasses. Three more, in trial cells of nitrides, gave no comparison, as the repeat found a lower start. No larger cell was tried.", "the_host": {"cells": "3 periodic cells with no surface, chosen from four or five for a low energy and no strong Bragg peak, though so small a cell can be partly ordered or demixed. Learned potentials quenched them from the melt (NEP89, under 1 GPa, at about 2, 10 and 30 K/ps). The learned PET-MAD-S 1.6 annealed each briefly and kept whichever of 450 or more local disturbances, swaps of unlike atoms among them, lowered it, and r²SCAN relaxed it to about zero stress. Such a glass can still settle further, and a deposited film can be more porous, less pure or crystalline.", "atoms_in_a_cell": {"Si": 54, "Ti": 54}, "in_r²SCAN_without_spin": {"density_g_cm3": 4.21, "one_cell's_rough_bulk_modulus_GPa": 140, "states_at_the_Fermi_level_per_eV_and_atom": 0.58, "mean_Bader_charges_e": {"Si": -1.16, "Ti": 1.16}}}, "over_the_voids": {"solution_energy_eV": {"count": 6, "mean": {"r²SCAN": -0.15, "PBEsol": -0.02, "RPBE": -0.08}, "r²SCAN's_range": [0.4], "r²SCAN's_standard_error": 0.14, "methods'_agreement_beyond_0.05_eV": {"on_each_member's_sign": {"agree": 3, "disagree": 2, "too_close_to_tell": 1}, "on_each_pair's_order": {"agree": 10, "disagree": 3, "too_close_to_tell": 2}}}, "barrier_eV": {"count": 6, "mean": {"r²SCAN": 1.4, "PBEsol": 1.32, "RPBE": 1.26}, "r²SCAN's_range": [2.06], "r²SCAN's_standard_error": 0.18, "methods'_agreement_beyond_0.05_eV": {"on_each_member's_sign": {"agree": 6, "disagree": 0}, "on_each_pair's_order": {"agree": 14, "disagree": 0, "too_close_to_tell": 1}}}, "top_over_the_element_eV": {"count": 6, "mean": {"r²SCAN": 1.25, "PBEsol": 1.3, "RPBE": 1.18}, "r²SCAN's_range": [1.83], "r²SCAN's_standard_error": 0.21, "methods'_agreement_beyond_0.05_eV": {"on_each_member's_sign": {"agree": 6, "disagree": 0}, "on_each_pair's_order": {"agree": 13, "disagree": 0, "too_close_to_tell": 2}}}}, "voids": [{"cell": 1, "barrier_eV": {"RPBE": 0.75}, "end_over_start_eV": {"PBEsol": 0.15, "RPBE": 0.1}, "log10_of_the_hop's_rate_per_s": {"100 °C": {"r²SCAN": 1.8, "PBEsol": 2.6, "RPBE": 2.8, "spread": 1.0}, "400 °C": {"r²SCAN": 7.0, "PBEsol": 7.4, "RPBE": 7.6, "spread": 0.6}}, "host_settled_by_eV": {"r²SCAN": 0.14}, "in_r²SCAN": {"start's_distance_from_the_void_Å": 1.4, "at_the_start": {"neighbours": {"Si": {"count": 7, "shortest_Å": 2.4, "mean_Å": 2.68}, "Ti": {"count": 9, "shortest_Å": 2.85, "mean_Å": 3.35}}, "charge_e": 0.73, "volume_Å³": 16.3, "moment_μB": 0.0, "atoms_near": "Si -0.74 0.19 2.28; Si -2.47 -0.20 -0.42; Si 2.18 0.28 -1.30; Si 0.68 2.46 -0.53; Si 2.26 -1.48 0.48; Si -1.55 -2.34 -0.09; Ti 0.59 -2.45 -1.34; Si 2.44 1.73 0.94; Ti -0.02 -2.60 1.96; Ti 0.19 2.46 2.17; Ti 1.89 -0.30 2.73; Ti -2.63 1.75 1.11; Ti 0.68 1.54 -2.95; Ti -1.67 -1.53 -2.60; Ti -1.64 2.70 -1.60"}, "host_atoms_displaced_over_1_Å_at_the_start": {"Si": 1, "Ti": 3}, "rise_in_the_cell's_pressure_on_insertion_GPa": 1.73, "estimated_change_at_a_relaxed_volume_eV": {"solution_energy": -0.14, "barrier": 0.0}, "at_the_top": {"neighbours": {"Si": {"count": 6, "shortest_Å": 2.42, "mean_Å": 2.56}, "Ti": {"count": 7, "shortest_Å": 2.77, "mean_Å": 3.23}}, "charge_e": 0.41, "volume_Å³": 16.5, "moment_μB": 0.0, "atoms_near": "Si -0.62 2.11 -1.01; Si 1.10 -0.76 -2.05; Si -2.03 -0.60 1.34; Si 1.35 -2.19 0.12; Si 2.05 1.60 0.70; Si -2.32 -0.50 -1.36; Ti 0.67 -1.05 2.48; Ti -1.08 1.79 1.82; Ti -0.63 -2.69 -1.57; Ti 1.81 2.20 -1.79; Ti -0.50 0.84 -3.24; Ti 3.29 -0.40 -0.74"}, "moving_most_across_the_top": "Si, 2.7 Å from the guest", "at_the_end": {"neighbours": {"Si": {"count": 6, "shortest_Å": 2.49, "mean_Å": 2.61}, "Ti": {"count": 7, "shortest_Å": 2.61, "mean_Å": 3.05}}, "charge_e": 0.26, "volume_Å³": 16.7, "moment_μB": 0.0}, "jump_Å": 2.53, "neighbours_left_behind": 8, "other_atoms_that_moved_over_1_Å": ["Si 1.8", "Si 1.5", "Si 1.1", "Ti 1.0"], "band": [[0.0, 0.0], [0.1, 0.01], [0.2, 0.2], [0.5, 0.29], [0.6, 0.47], [0.8, 0.51], [1.1, 0.56], [1.5, 0.91], [0.74], [2.2, 0.46], [2.5, 0.15]], "other_bands'_tops_eV": ["0.91", "2.79 (unfinished)", "3.17 (unfinished)"], "moved_with_spin": false, "rise_in_the_cell's_pressure_from_start_to_top_GPa": 0.0}}, {"cell": 1, "took_the_site_of_a_host_atom": "Si", "solution_energy_eV": {"r²SCAN": -0.2, "PBEsol": 0.11, "RPBE": -0.14}, "barrier_eV": {"r²SCAN": 1.37, "PBEsol": 1.4, "RPBE": 1.24}, "top_over_the_element_eV": {"r²SCAN": 1.18, "PBEsol": 1.51, "RPBE": 1.1}, "end_over_start_eV": {"r²SCAN": 0.87, "PBEsol": 1.06, "RPBE": 0.88}, "log10_of_the_hop's_rate_per_s": {"100 °C": {"r²SCAN": -5.7, "PBEsol": -6.0, "RPBE": -3.9, "spread": 2.1}, "400 °C": {"r²SCAN": 2.9, "PBEsol": 2.7, "RPBE": 3.9, "spread": 1.2}}, "in_r²SCAN": {"start's_distance_from_the_void_Å": 1.5, "at_the_start": {"neighbours": {"Si": {"count": 5, "shortest_Å": 2.49, "mean_Å": 2.6}, "Ti": {"count": 8, "shortest_Å": 2.65, "mean_Å": 3.1}}, "charge_e": null, "moment_μB": 0.0, "atoms_near": "Si -1.15 -2.19 0.27; Si -0.84 1.01 -2.21; Si 2.41 -0.99 -0.25; Ti -0.18 1.90 1.84; Si -0.74 -0.69 2.45; Si 0.25 2.57 -0.71; Ti 0.23 -1.76 -2.14; Ti 2.42 1.53 0.21; Ti -2.56 -1.02 -1.56; Ti -2.36 2.12 -0.26; Ti 1.08 -3.01 0.67; Ti -2.94 -0.15 1.63; Ti 1.65 -0.77 2.97"}, "host_atoms_displaced_over_1_Å_at_the_start": {"Si": 2, "Ti": 2}, "rise_in_the_cell's_pressure_on_insertion_GPa": 2.4, "estimated_change_at_a_relaxed_volume_eV": {"solution_energy": -0.21, "barrier": -0.08}, "at_the_top": {"neighbours": {"Si": {"count": 7, "shortest_Å": 2.5, "mean_Å": 2.79}, "Ti": {"count": 8, "shortest_Å": 2.65, "mean_Å": 3.24}}, "charge_e": 0.53, "volume_Å³": 17.4, "moment_μB": 0.0, "atoms_near": "Si -1.49 1.40 -1.43; Si 0.09 2.57 0.14; Si 2.27 -1.18 0.66; Ti -0.09 -2.25 -1.39; Si -0.44 -0.70 2.51; Si -1.36 -2.17 0.88; Ti 2.08 1.29 1.25; Ti -2.84 -1.07 -0.85; Ti -0.54 1.85 2.51; Si 2.24 1.93 -1.27; Si 1.05 0.37 -3.06; Ti -2.71 2.02 0.64; Ti 2.89 -0.70 -1.74; Ti 0.76 -3.07 1.61"}, "moving_most_across_the_top": "the guest", "at_the_end": {"neighbours": {"Si": {"count": 6, "shortest_Å": 2.45, "mean_Å": 2.55}, "Ti": {"count": 7, "shortest_Å": 2.72, "mean_Å": 3.08}}, "charge_e": 0.38, "volume_Å³": 16.1, "moment_μB": 0.0}, "jump_Å": 2.09, "neighbours_left_behind": 5, "other_atoms_that_moved_over_1_Å": ["Si 2.3", "Ti 1.4", "Si 1.0"], "band": [[0.0, 0.0], [0.1, 0.12], [0.3, 0.53], [0.6, 0.97], [1.0, 1.3], [1.4, 1.1], [1.6, 0.93], [1.7, 0.94], [1.12], [2.0, 1.02], [2.1, 0.86]], "other_bands'_tops_eV": ["1.90 (unfinished)", "2.05 (unfinished)", "2.32 (unfinished)", "2.62 (unfinished)", "2.72 (unfinished)"], "moved_with_spin": false, "rise_in_the_cell's_pressure_from_start_to_top_GPa": 0.41}}, {"cell": 2, "solution_energy_eV": {"r²SCAN": -0.23, "PBEsol": -0.04, "RPBE": -0.07}, "barrier_eV": {"r²SCAN": 2.06, "PBEsol": 2.02, "RPBE": 1.93}, "top_over_the_element_eV": {"r²SCAN": 1.83, "PBEsol": 1.98, "RPBE": 1.85}, "end_over_start_eV": {"r²SCAN": 1.27, "PBEsol": 1.32, "RPBE": 1.16}, "log10_of_the_hop's_rate_per_s": {"100 °C": {"r²SCAN": -14.9, "PBEsol": -14.4, "RPBE": -13.1, "spread": 1.8}, "400 °C": {"r²SCAN": -2.3, "PBEsol": -2.0, "RPBE": -1.3, "spread": 1.0}}, "in_r²SCAN": {"start's_distance_from_the_void_Å": 1.0, "at_the_start": {"neighbours": {"Si": {"count": 7, "shortest_Å": 2.54, "mean_Å": 2.66}, "Ti": {"count": 9, "shortest_Å": 2.65, "mean_Å": 3.28}}, "charge_e": 0.62, "volume_Å³": 16.1, "moment_μB": 0.0, "atoms_near": "Si 0.19 -0.79 -2.40; Si 1.13 -1.56 1.69; Si -2.15 -1.44 0.18; Ti -0.53 2.11 1.52; Si 1.81 -1.77 -0.82; Si 2.14 1.31 1.09; Si -1.98 1.75 -0.83; Si 1.23 2.37 -0.71; Ti -1.15 -1.25 2.51; Ti 2.50 0.44 -1.76; Ti -2.36 -0.56 -2.10; Ti -0.01 1.88 -2.76; Ti -0.45 -3.09 -1.29; Ti -3.21 0.65 1.17"}, "host_atoms_displaced_over_1_Å_at_the_start": {"Si": 1}, "rise_in_the_cell's_pressure_on_insertion_GPa": 1.64, "estimated_change_at_a_relaxed_volume_eV": {"solution_energy": -0.1, "barrier": -0.06}, "at_the_top": {"neighbours": {"Si": {"count": 4, "shortest_Å": 2.47, "mean_Å": 2.6}, "Ti": {"count": 8, "shortest_Å": 2.62, "mean_Å": 3.07}}, "charge_e": 0.29, "volume_Å³": 18.1, "moment_μB": 0.0, "atoms_near": "Si 1.21 -0.86 -1.98; Si 1.38 2.21 -0.03; Ti -2.02 -0.35 1.63; Si -0.94 -2.42 0.48; Si -2.54 -0.20 -0.89; Ti 1.07 1.09 2.29; Ti 2.85 0.20 -0.22; Ti 1.47 -2.46 -0.02; Ti -1.24 2.74 0.08; Si -0.60 0.21 -3.23; Si 2.33 -1.08 2.07; Ti -1.20 -2.13 -2.29; Ti 0.05 -1.93 2.98; Ti 1.69 1.41 -2.83"}, "moving_most_across_the_top": "the guest", "at_the_end": {"neighbours": {"Si": {"count": 5, "shortest_Å": 2.49, "mean_Å": 2.62}, "Ti": {"count": 8, "shortest_Å": 2.63, "mean_Å": 3.04}}, "charge_e": 0.31, "volume_Å³": 16.6, "moment_μB": 0.0}, "jump_Å": 2.02, "neighbours_left_behind": 7, "other_atoms_that_moved_over_1_Å": ["Si 3.0"], "band": [[0.0, 0.0], [0.1, 1.28], [0.4, 0.67], [0.3, 1.41], [0.3, 1.75], [0.2, 0.78], [0.2, 0.54], [0.3, 0.98], [1.6, 2.15], [1.89], [2.0, 1.32]], "other_bands'_tops_eV": ["2.83", "2.85", "3.22 (unfinished)", "3.25 (unfinished)", "4.05 (unfinished)"], "moved_with_spin": false, "rise_in_the_cell's_pressure_from_start_to_top_GPa": 0.45}}, {"cell": 2, "took_the_site_of_a_host_atom": "Ti", "solution_energy_eV": {"r²SCAN": 0.4, "PBEsol": 0.51, "RPBE": 0.5}, "barrier_eV": {"r²SCAN": 1.2, "PBEsol": 1.1, "RPBE": 1.05}, "top_over_the_element_eV": {"r²SCAN": 1.6, "PBEsol": 1.61, "RPBE": 1.54}, "end_over_start_eV": {"r²SCAN": 0.73, "PBEsol": 0.7, "RPBE": 0.64}, "log10_of_the_hop's_rate_per_s": {"100 °C": {"r²SCAN": -3.3, "PBEsol": -2.0, "RPBE": -1.3, "spread": 2.0}, "400 °C": {"r²SCAN": 4.2, "PBEsol": 4.9, "RPBE": 5.3, "spread": 1.1}}, "in_r²SCAN": {"start's_distance_from_the_void_Å": 2.3, "at_the_start": {"neighbours": {"Si": {"count": 6, "shortest_Å": 2.59, "mean_Å": 2.74}, "Ti": {"count": 8, "shortest_Å": 2.74, "mean_Å": 3.18}}, "charge_e": 0.47, "volume_Å³": 17.9, "moment_μB": 0.0, "atoms_near": "Si 1.36 -0.76 -2.06; Si -2.02 -1.40 -0.91; Si 0.81 1.31 2.16; Si -1.61 0.88 -1.94; Ti 0.89 1.71 -1.95; Si 1.79 -2.09 -0.05; Ti -0.61 -2.37 1.35; Ti 1.94 -0.72 1.93; Si -1.47 2.01 1.93; Ti -3.09 0.72 0.39; Ti -1.14 -0.24 3.09; Si -0.06 3.33 0.64; Ti -0.02 -2.89 -1.84; Ti 2.50 2.35 0.63"}, "host_atoms_displaced_over_1_Å_at_the_start": {"Si": 1, "Ti": 1}, "rise_in_the_cell's_pressure_on_insertion_GPa": 1.45, "estimated_change_at_a_relaxed_volume_eV": {"solution_energy": -0.07, "barrier": -0.01}, "at_the_top": {"neighbours": {"Si": {"count": 6, "shortest_Å": 2.52, "mean_Å": 2.7}, "Ti": {"count": 7, "shortest_Å": 2.82, "mean_Å": 3.06}}, "charge_e": 0.47, "volume_Å³": 17.2, "moment_μB": 0.0}, "moving_most_across_the_top": "Ti, 2.8 Å from the guest", "at_the_end": {"neighbours": {"Si": {"count": 7, "shortest_Å": 2.55, "mean_Å": 2.68}, "Ti": {"count": 7, "shortest_Å": 2.72, "mean_Å": 3.22}}, "charge_e": 0.62, "volume_Å³": 16.2, "moment_μB": 0.0}, "jump_Å": 2.29, "neighbours_left_behind": 7, "other_atoms_that_moved_over_1_Å": ["Si 2.7", "Ti 2.4", "Si 2.3", "Ti 1.8", "Si 1.2"], "band": [[0.0, 0.0], [0.1, 0.17], [0.6, 0.42], [1.0, 0.44], [1.3], [1.7, 0.88], [1.7, 0.8], [2.3, 0.85], [2.5, 0.71], [2.4, 0.71], [2.3, 0.61]], "other_bands'_tops_eV": ["2.19 (unfinished)", "2.24 (unfinished)", "3.95 (unfinished)"], "proposed_paths_that_gave_no_band": 1, "moved_with_spin": false, "rise_in_the_cell's_pressure_from_start_to_top_GPa": 0.1}}, {"cell": 3, "solution_energy_eV": {"r²SCAN": -0.11, "PBEsol": -0.1}, "barrier_eV": {"PBEsol": 1.6, "RPBE": 1.54}, "top_over_the_element_eV": {"PBEsol": 1.5, "RPBE": 1.48}, "end_over_start_eV": {"PBEsol": -0.16, "RPBE": -0.11}, "log10_of_the_hop's_rate_per_s": {"100 °C": {"r²SCAN": -10.4, "PBEsol": -8.8, "RPBE": -7.8, "spread": 2.6}, "400 °C": {"r²SCAN": 0.2, "PBEsol": 1.1, "RPBE": 1.7, "spread": 1.5}}, "host_settled_in_another_run_by_eV": {"r²SCAN": 0.27}, "in_r²SCAN": {"start's_distance_from_the_void_Å": 1.1, "at_the_start": {"neighbours": {"Si": {"count": 6, "shortest_Å": 2.54, "mean_Å": 2.62}, "Ti": {"count": 7, "shortest_Å": 2.76, "mean_Å": 3.07}}, "charge_e": 0.46, "volume_Å³": 17.0, "moment_μB": 0.0, "cell's_moment_μB": 0.9, "atoms_near": "Si 1.15 0.09 -2.26; Si -1.86 1.80 0.22; Si -0.54 -2.52 -0.30; Si 0.52 2.31 -1.11; Si -0.91 -1.63 1.87; Si 1.40 1.05 2.07; Ti 2.62 0.88 -0.11; Ti 1.58 -1.37 1.91; Ti -2.75 -0.75 0.40; Ti -1.23 0.95 2.58; Ti -1.82 1.25 -2.25; Ti -0.98 -1.64 -2.77; Ti 0.54 3.22 1.26"}, "host_atoms_displaced_over_1_Å_at_the_start": {"Si": 5, "Ti": 4}, "rise_in_the_cell's_pressure_on_insertion_GPa": 1.23, "estimated_change_at_a_relaxed_volume_eV": {"solution_energy": -0.11, "barrier": -0.08}, "at_the_top": {"neighbours": {"Si": {"count": 6, "shortest_Å": 2.49, "mean_Å": 2.69}, "Ti": {"count": 7, "shortest_Å": 2.81, "mean_Å": 3.28}}, "charge_e": 0.63, "volume_Å³": 17.5, "moment_μB": 0.0, "atoms_near": "Si 1.48 -1.83 0.82; Si -0.96 -2.40 0.29; Si 0.32 2.58 -0.39; Si -0.24 0.62 -2.58; Si -1.81 1.86 1.02; Ti 2.37 0.99 1.13; Si -0.93 -1.45 2.41; Ti -1.46 -1.61 -2.07; Ti -2.22 1.50 -1.46; Ti -2.84 -0.59 1.01; Si 1.12 -2.03 -2.42; Si 3.03 0.75 -1.45"}, "moving_most_across_the_top": "the guest", "at_the_end": {"neighbours": {"Si": {"count": 7, "shortest_Å": 2.57, "mean_Å": 2.69}, "Ti": {"count": 7, "shortest_Å": 2.84, "mean_Å": 3.17}}, "charge_e": 0.53, "volume_Å³": 16.6, "moment_μB": 0.0, "cell's_moment_μB": 1.2}, "jump_Å": 3.01, "neighbours_left_behind": 8, "other_atoms_that_moved_over_1_Å": ["Si 2.1"], "band": [[0.0, 0.0], [0.1, 0.52], [0.5, 0.67], [0.2, 1.03], [0.8], [0.54], [2.2, 0.33], [2.7, 0.3], [2.8, 0.07], [3.0, 0.21], [3.0, 0.0]], "other_bands'_tops_eV": ["2.00", "2.12 (unfinished)", "2.12 (unfinished)", "2.37 (unfinished)", "2.58 (unfinished)"], "moved_with_spin": false, "rise_in_the_cell's_pressure_from_start_to_top_GPa": 0.5}}, {"cell": 3, "solution_energy_eV": {"PBEsol": -0.68, "RPBE": -0.71}, "barrier_eV": {"r²SCAN": 1.21, "PBEsol": 1.06, "RPBE": 1.07}, "top_over_the_element_eV": {"PBEsol": 0.38, "RPBE": 0.37}, "end_over_start_eV": {"r²SCAN": 1.1, "PBEsol": 0.96, "RPBE": 0.98}, "log10_of_the_hop's_rate_per_s": {"100 °C": {"r²SCAN": -3.5, "PBEsol": -1.4, "RPBE": -1.6, "spread": 2.1}, "400 °C": {"r²SCAN": 4.1, "PBEsol": 5.2, "RPBE": 5.1, "spread": 1.1}}, "in_r²SCAN": {"start's_distance_from_the_void_Å": 2.1, "at_the_start": {"neighbours": {"Si": {"count": 5, "shortest_Å": 2.51, "mean_Å": 2.6}, "Ti": {"count": 8, "shortest_Å": 2.78, "mean_Å": 3.13}}, "charge_e": 0.42, "volume_Å³": 17.9, "moment_μB": 0.0, "atoms_near": "Si 0.42 2.16 1.21; Si 0.52 -2.08 1.33; Si -0.85 -2.33 -0.70; Si -1.96 1.03 -1.34; Ti 2.43 1.35 -0.08; Si 1.37 0.57 -2.41; Ti -2.81 -0.88 0.22; Ti -0.03 2.69 -1.31; Ti 1.59 -2.23 -1.31; Ti -0.67 -0.87 -2.86; Ti -2.10 1.91 1.53; Ti 2.05 -0.45 2.46; Si 3.12 -0.99 0.21"}, "host_atoms_displaced_over_1_Å_at_the_start": {"Si": 5, "Ti": 5}, "rise_in_the_cell's_pressure_on_insertion_GPa": 1.75, "estimated_change_at_a_relaxed_volume_eV": {"solution_energy": -0.11, "barrier": -0.02}, "at_the_top": {"neighbours": {"Si": {"count": 7, "shortest_Å": 2.48, "mean_Å": 2.7}, "Ti": {"count": 6, "shortest_Å": 2.63, "mean_Å": 3.04}}, "charge_e": 0.53, "volume_Å³": 16.5, "moment_μB": 0.0, "atoms_near": "Si 1.57 1.63 1.01; Si 0.28 2.39 -1.04; Si 1.85 -1.77 -0.56; Ti 0.34 -0.23 2.60; Si -0.53 0.72 -2.55; Si -2.47 1.04 0.34; Ti -2.18 -0.86 -1.38; Si 0.16 -1.77 -2.22; Si -2.24 -1.42 1.19; Ti -0.67 -3.04 -0.17; Ti -0.79 2.76 1.29; Ti 2.62 1.22 -1.60; Ti 3.18 -0.31 0.97; Si -2.03 0.61 2.73"}, "moving_most_across_the_top": "Ti, 2.6 Å from the guest", "at_the_end": {"neighbours": {"Si": {"count": 8, "shortest_Å": 2.52, "mean_Å": 2.77}, "Ti": {"count": 6, "shortest_Å": 2.71, "mean_Å": 3.08}}, "charge_e": 0.65, "volume_Å³": 16.5, "moment_μB": 0.0}, "jump_Å": 2.18, "neighbours_left_behind": 4, "other_atoms_that_moved_over_1_Å": ["Ti 1.5", "Si 1.5", "Ti 1.5", "Si 1.4", "Ti 1.1"], "band": [[0.0, 0.0], [0.1, 0.12], [0.1, 0.42], [0.2, 0.5], [1.0, 0.68], [1.3, 0.51], [1.7, 0.78], [0.87], [1.17], [2.0, 1.17], [2.2, 1.08]], "other_bands'_tops_eV": ["1.32 (unfinished)", "2.16 (unfinished)", "2.64 (unfinished)"], "moved_with_spin": false, "rise_in_the_cell's_pressure_from_start_to_top_GPa": 0.17}}], "run_times": ["a search for paths on the learned potential PET-MAD-S 1.6 (109 atoms): 5,297 s on 16 vCPUs (AMD EPYC).", "r²SCAN relaxations and elastic bands in our DFT code, for a guest in a void, 15 runs (109 atoms): 29 to 185 s each on one H100.", "searches for saddles and their ends with a learned potential, and not DFT, 8 runs (109 atoms): 82 to 128 s each on one shared H100.", "searches for lower electronic states, and single points in r²SCAN, PBEsol and RPBE, in our DFT code, 8 runs (108 to 109 atoms): 34 to 150 s each on one H100.", "a search for paths on the learned potential PET-MAD-S 1.6 (109 atoms): 2,185 s on 4 vCPUs (AMD EPYC).", "r²SCAN relaxation of an element's crystal in our DFT code (1 atoms): 11 s on 8 vCPUs (AMD EPYC).", "PBEsol relaxation of an element's crystal in our DFT code (1 atoms): 8 s on 8 vCPUs (AMD EPYC).", "RPBE relaxation of an element's crystal in our DFT code (1 atoms): 9 s on 8 vCPUs (AMD EPYC).", "searches for lower electronic states, and single points in r²SCAN, PBEsol and RPBE, in our DFT code, 2 runs (108 atoms): 31 to 33 s each on one H200."]}